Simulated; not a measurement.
{"formula": "La2CuAl3", "space_group": "P6_3/mmc", "property": "optical response and colour of a metal", "method": {"name": "r²SCAN", "program": "dft", "known_error": "In our tests on 21 metals, its reflectance near 633 nm missed the measured one by 4 percentage points in the median, but by 19 to 28 in copper, TiN and AuAl₂, and in an earlier test by 38 in VN."}, "notes": ["The spectrum is that of independent particles, without local fields or spin–orbit coupling. The free electrons' damping isn't calculated, but taken as 0.1 eV. The transitions between bands are smeared by 0.1 eV, and their lifetimes, which would smooth peaks and dips, are left out.", "A reflectance is a flat surface's at normal incidence, and the colour is that of its mirror reflection in daylight. They and ε are means over polarisations. The film is free-standing and has that mean ε, and the sunlight is AM1.5G. The sphere is far smaller than the wavelength, and a value for a range is a mean over photon energy.", "r²SCAN misplaces the f levels of La, so the transitions from or to them are unreliable.", "The lowest plasmon is taken as the first energy at which ε₁ rises through zero with an ε₂ under 2, or under 5 if that zero is sharp. The strongest peak of energy loss can lie far higher. Over 8 eV ε₁ often grazes zero, so the plasmon can be many eV wide, and another zero could have counted. Its energy hasn't been tested against measurement."], "values": {"unscreened_plasma_energy_of_free_electrons_eV": 3.34, "least_unscreened_plasma_energy_over_polarisations_eV": 2.91, "polarisation_of_plasmon_and_onset": "along c", "lowest_plasmon_eV": 12.74, "interband_onset_eV": null, "reflectance_percent": {"450 nm": 62, "550 nm": 65, "633 nm": 62, "650 nm": 61}, "permittivity_at_633_nm": {"ε1": -2.7, "ε2": 30}, "interband_ε2": {"0.5 eV": 69, "0.75 eV": 62, "1 eV": 43, "1.25 eV": 31, "1.5 eV": 29, "2 eV": 29, "3 eV": 14, "5 eV": 7.6}, "plasmonic_quality_−ε1/ε2_at_633_nm": 0.09, "colour_CIELAB": {"L*": 84, "a*": -3, "b*": 2, "C*": 3}, "sunlight_absorbed_by_an_opaque_piece_percent": 37, "daylight_through_a_10_nm_film_percent": 15, "width_of_hyperbolic_range_eV": 0.0, "absorption_of_a_small_sphere_in_water_um2_per_um3": {"400 to 700 nm": 12, "700 to 1350 nm": 4.3}, "mean_interband_ε2_from_800_to_2500_nm": 46}, "structure": {"cell": {"a": 5.801, "c": 8.777}, "sites": [["La", "4f", "1/3", "2/3", 0.0761], ["Cu", "2a", 0, 0, 0], ["Al", "6h", 0.8375, 0.675, 0.25]], "relaxed_in": "r²SCAN", "starting_structure": "a calculated one from the Alexandria database"}, "ground_state": {"method": "r²SCAN", "program": "dft", "energy_above_hull_meV_per_atom": 37, "magnetic_order": "none"}, "notes_on_the_results": {"notes": ["The free electrons' plasma energy is 3.34 eV (2.9 across c and 4.0 along c). The plasmon is given for light polarised along c, where the crystal conducts best. That polarisation's ε₁ first rises through zero at 1.44 eV, but with an ε₂ of 23 that is too damped to count as a plasmon. The lowest zero that is sharp, or has little loss, is the plasmon at 12.74 eV.", "For light polarised along c, the ε₂ of the transitions between bands is already over 1 at 0.3 eV, the lowest energy that is looked at, so no onset is given. A clear window, in which it stays under 1 just above the plasmon, is looked for only where the plasmon lies under 5 eV.", "The absorption of a small sphere of it in water has no strong, clear peak between 0.5 and 5 eV, but rises to 70 μm² per μm³ by 5 eV. The sphere's plasmon needs ε₁ near −3.5 and a small ε₂.", "From 0.46 eV to 0.64 eV, ε₁ is negative for one polarisation and positive for another, and that is the widest of several such stretches. But to count as hyperbolic it has to be larger in size than ε₂ in both, and no such range is 0.05 eV wide. Within that stretch it comes nearest at 0.56 eV, where ε is 7.3 + 85i across c and −15 + 60i along c."]}, "run_times": {"this_property": ["r²SCAN single point with independent-particle optics (12 atoms, 320 k-points, 172 bands, k·p interpolation between the k-points): 97 s on 4 vCPUs (AMD EPYC)."]}}